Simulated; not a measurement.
{"formula": "CaAuScTe3", "space_group": "P2_1/m", "property": "electric field gradients and quadrupole couplings", "method": {"name": "r²SCAN+rVV10", "program": "dft", "known_error": "These runs use's own PAW data, which differ from the ground state's."}, "notes": ["The gradients are for atoms at rest. Vzz is the tensor's principal value of largest size. A coupling is the size of eQVzz/h, for the isotope's tabulated quadrupole moment Q (Stone, IAEA, INDC(NDS)-0833, 2021). A site's number counts its element's sites in the structure's order.", "Spin–orbit coupling is left out, which can move the gradients at and beside Au and Te. In our tests it moved some heavy elements' by next to nothing, and Bi's in Bi₂Se₃ by over half.", "The remaining notes are on the crystal's structure and ground state.", "The ground state's two gaps alone don't show whether spin–orbit coupling has inverted the bands.", "Without spin–orbit coupling, a narrow gap in r²SCAN+rVV10 of a compound of Sb, Te, Hg or Tl can be too wide as well as too narrow."], "caution": "Some of these results are doubtful; see the notes after them.", "values": {"sites": {"Ca": {"Vzz_1e21_V_per_m2": -1.09, "asymmetry": 0.8, "isotope": "43Ca", "quadrupole_coupling_size_MHz": 1.08, "highest_NQR_line_MHz": 0.215}, "Au": {"Vzz_1e21_V_per_m2": 11.0, "asymmetry": 0.63, "Vzz_axis": "at 80° to its shortest bond (to Te)", "isotope": "197Au", "quadrupole_coupling_size_MHz": 145, "highest_NQR_line_MHz": 77.2}, "Sc": {"Vzz_1e21_V_per_m2": 0.94, "asymmetry": 0.96, "isotope": "45Sc", "quadrupole_coupling_size_MHz": 5.02, "highest_NQR_line_MHz": 0.97}, "Te1": {"Vzz_1e21_V_per_m2": 25.9, "asymmetry": 0.21}, "Te2": {"Vzz_1e21_V_per_m2": 2.11, "asymmetry": 0.7}, "Te3": {"Vzz_1e21_V_per_m2": 32.9, "asymmetry": 0.65}}}, "structure": {"cell": {"a": 8.106, "b": 4.165, "c": 9.969, "beta": 103.43}, "sites": [["Ca", "2e", 0.2106, 0.25, 0.2807], ["Au", "2e", 0.0911, 0.25, 0.588], ["Sc", "2e", 0.6794, 0.25, 0.1732], ["Te", "2e", 0.0784, 0.25, 0.8592], ["Te", "2e", 0.5818, 0.25, 0.8624], ["Te", "2e", 0.7008, 0.25, 0.4691]], "relaxed_in": "r²SCAN+rVV10", "starting_structure": "a calculated one from the Open Quantum Materials Database"}, "ground_state": {"method": "r²SCAN+rVV10", "program": "dft", "energy_above_hull_meV_per_atom": 40, "magnetic_order": "none"}, "notes_on_the_results": {"notes": ["By Löwdin's projections in the DFT code, Au's d orbitals hold 9.75 electrons, and dxy + dx²−y² − (dxz + dyz)/2 − dz² is −0.01, with z along the axis of Vzz. These counts move charge from anions to cations, so they compare only between sites with like neighbours, and to about 0.03 electron. A positive imbalance makes Vzz more positive, but uneven p orbitals, which aren't counted, often outweigh it.", "The gradient at Au is less sure than the known error says. Those of linear gold(I) were 11 to 38% too small, and those of square-planar gold(III) up to 1.9 mm/s off, most of all where the measured one is near zero.", "Where the asymmetry is near 1, Vzz's sign and axis say little."]}, "run_times": {"this_property": ["r²SCAN+rVV10 single point with electric field gradients (12 atoms, 120 k-points): 55 s on 4 vCPUs (Intel Xeon).", "r²SCAN+rVV10 single point (12 atoms, 120 k-points): 18 s on 16 vCPUs (AMD EPYC).", "Together these used 8.5 vCPU-minutes."]}}